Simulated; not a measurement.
{"formula": "Co(VO)2(PO4)2", "space_group": "P2_1/c", "property": "Bader charges", "method": {"name": "r²SCAN+U (U = 2.3 eV on Co and 1 eV on V), with Bader's analysis of the density", "program": "our DFT code", "known_error": "In our tests on over 100 crystals, our DFT code's and VASP's mean charges of an element differed by 0.01 e in the median, and by about 0.3 e at most, in perchlorates, where our DFT code's match a calculation with all the electrons."}, "notes": ["Sites are numbered by element in the order of the structure's list, and are given only where an element's atoms differ by 0.05 e or more.", "A Bader charge is not an oxidation state: in a salt it's usually smaller, and in an alloy it also counts how the atoms share the space.", "Our own script averages the atoms' charges, and gives any maximum of the density on a bond between two like atoms of a non-metal or metalloid to those atoms.", "The remaining notes are on the crystal's structure and ground state.", "In our tests on oxides, the gap in r²SCAN with a U missed measured ones by 0.5 eV on average, and was about as often too wide as too narrow.", "r²SCAN+U can choose the wrong magnetic order, or give one to a crystal that really has none."], "values": {"mean_charges_e": {"Co": 1.49, "V": 2.24, "P": 3.9, "O": -1.38}, "charges_of_unlike_sites_e": {"O1": -1.49, "O2": -1.49, "O3": -1.0, "O4": -1.47, "O5": -1.44}, "mean_basin_volumes_Å3": {"Co": 9.3, "V": 7.2, "P": 2.8, "O": 14.2}}, "structure": {"cell": {"a": 6.341, "b": 7.333, "c": 7.349, "beta": 89.9}, "sites": [["Co", "2a", 0, 0, 0], ["V", "4e", 0.2592, 0.2203, 0.3304], ["P", "4e", 0.2512, 0.6218, 0.1253], ["O", "4e", 0.0572, 0.7502, 0.6199], ["O", "4e", 0.2245, 0.0055, 0.7923], ["O", "4e", 0.2334, 0.1628, 0.1135], ["O", "4e", 0.2617, 0.5089, 0.9519], ["O", "4e", 0.4434, 0.7451, 0.1448]], "relaxed_in": "r²SCAN+U (U = 2.3 eV on Co and 1 eV on V)", "starting_structure": "a calculated one from the Materials Project"}, "ground_state": {"method": "r²SCAN+U", "program": "our DFT code", "energy_above_hull_meV_per_atom": 0, "magnetic_order": "antiferromagnetic"}, "run_times": {"this_property": ["Our DFT code, r²SCAN+U single point with Bader charges (60 atoms, 64 k-points, spin-polarised): 2.6 min on 16 vCPUs (AMD EPYC)."]}}